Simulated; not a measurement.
{"formula": "InP", "space_group": "F-43m", "property": "point defect", "of": {"defect": "B on In's site"}, "method": {"name": "DD-RSH-CAM supercell at one k-point, with the atoms relaxed from where r²SCAN+rVV10 left them after a search in PBEsol, and corrected for its size, with r²SCAN+rVV10's changes of energy in a larger supercell of 128 atoms", "program": "VASP 6.6.1, with our DFT code for the band gap and the permittivities, and pydefect 0.10.1 for the correction", "known_error": "This sort of defect wasn't checked systematically, but donors' levels deeper than 0.1 eV were 0.4 eV from measured ones on average, and anion vacancies' 0.2 eV; those tests had no larger supercell and no relaxation in the hybrid. This method failed a later check on impurities of many sorts, though it would have passed without the cases in Ge. It missed 6 of 24 measured levels, and we allowed at most a fifth. With each missed one put at a band edge, it was off by 19% of the gap on average, and a guess of mid-gap by 28%. That leaves out 82 more, which it hadn't settled or hadn't been run for. Of the 17 in hosts other than Ge it missed 3, and was off by 14%, against that guess's 25%."}, "notes": ["Charges from +2 to −4 were calculated, in a supercell of 54 atoms whose images lie 12.5 Å apart. There, at one mean-value k-point, away from Γ, VASP relaxed 28 defect structures with PBEsol, and then, with r²SCAN+rVV10, the best at each charge that the defect held. A relaxation stops, often at its first step in the second functional, once it is predicted to gain under 4 meV more in the first or 8 meV in the second, and that gain is counted. One that runs out of steps may have up to 50 meV left. The size correction (after Kumagai and Oba) uses a static permittivity of 12.5.", "An electron that might trap itself beside it wasn't sought. Only the nearest neighbours are listed, so longer bonds may be left out."], "caution": "The crystal's structure or ground state is in some doubt; see the notes after the results.", "values": {"host_band_gap_eV": 1.46, "stable_charges": [0], "transition_levels": []}, "structure": {"cell": {"a": 5.886}, "sites": [["In", "4a", 0, 0, 0], ["P", "4c", 0.25, 0.25, 0.25]], "relaxed_in": "r²SCAN+rVV10", "starting_structure": "a measured one from the Crystallography Open Database"}, "ground_state": {"method": "r²SCAN+rVV10", "program": "our DFT code", "energy_above_hull_meV_per_atom": 0, "magnetic_order": "none"}, "notes_on_the_results": {"notes": ["VASP then relaxed the perfect cell and six of the defect's structures in DD-RSH-CAM, on the same lattice but without dispersion forces. The perfect cell's atoms hardly moved. The valence-band top is the perfect cell's highest level, moved by r²SCAN's step from its k-point to the true top, and the gap of 1.5 eV is DD-RSH-CAM's by our DFT code. DD-RSH-CAM's share of exact exchange falls from 100% at short range to 10% at long range, which is the inverse of the crystal's electronic permittivity, and is half way between at 0.4 Å.", "With r²SCAN+rVV10, VASP also relaxed the states that are stable or nearly so in a larger supercell, of 128 atoms whose images lie 16.6 Å apart, and corrected them likewise. That changed their energies by −0.25 eV at 0. DD-RSH-CAM wasn't run in that cell, and its energies at those charges are given the same changes.", "The defect is neutral at every Fermi level, with no level found in the gap. No positive state was found to be stable in the gap (though the crossing (+2/0) lies only 0.39 eV inside the valence band). No negative state was found to be stable in the gap.", "Counting from the valence-band top, the study from r²SCAN+rVV10's energies, in HSE06's gap of 1.4 eV, has no level in the gap.", "At a charge of 0, it has 4 P at 2.10 Å, where In had 4 P at 2.55 Å.", "At a charge of +2 it can rearrange, but the best such structure that was found misses being stable by 0.78 eV where it comes nearest: it has 4 P at 2.04 Å, where In had 4 P at 2.55 Å, and lies 0.3 Å off the site, and 2 P atoms have moved 1.0 Å towards the defect's site, and two P have formed a bond of 2.20 Å.", "The defect's own relaxation in DD-RSH-CAM gained 0.01 eV at +2, 0.00 eV at 0, 0.00 eV at −1, 0.00 eV at −2, 0.01 eV at −3 and 0.01 eV at −4.", "The functionals r²SCAN+rVV10, HSE06 and DD-RSH-CAM agree that this defect stays neutral, with no donor or acceptor level. These results aren't independent: each hybrid starts from r²SCAN+rVV10's structures and spins and tries no other charge, and r²SCAN+rVV10 takes HSE06's band edges.", "Across a series of dopants on In's site in this crystal, r²SCAN+rVV10, HSE06 and DD-RSH-CAM mostly agree on the trend of the levels that all three give as values. Among 12 dopants, 31 pairs of those levels have the same charges and lie at least 5% of the gap apart in some functional, and all three put 28 of these pairs in the same order. That leaves out any level that one of them doesn't settle, on which they may agree less. On whether a dopant can turn positive, negative, both or neither anywhere in the gap, they agree for 19 of the 21 whose stable charges all three give.", "The remaining notes are on the crystal's structure and ground state.", "At its size, the gap in r²SCAN+rVV10 is typically 20 to 40% too narrow, by our tests, and can be under half the real one."]}, "run_times": {"this_property": ["Our DFT code, r²SCAN DFPT permittivity and Born charges with their ground state (2 atoms, 432 k-points, 2,000-point k-mesh for the density and further k-points of its own for the field's response): 9 s on 4 vCPUs (Intel Xeon).", "Our DFT code, RPA@r²SCAN dielectric matrix at one q-point with its ground state (2 atoms, 2×2×2 k-mesh, 458 empty bands, 150 eV screening cutoff): 2 s on 4 vCPUs (AMD EPYC).", "Our DFT code, DD-RSH-CAM single point (2 atoms, 7×7×7 k-mesh): 8 s on 16 vCPUs (AMD EPYC).", "Our DFT code, DD-RSH-CAM's screened stand-in single point with band energies (2 atoms, 7×7×7 k-mesh, bands at 2 k-points): 17 s on 16 vCPUs (AMD EPYC).", "Our DFT code, r²SCAN single point, 2 runs (2 atoms): 2 s (6×6×6 k-mesh) and 3 s (9×9×9 k-mesh) on 4 vCPUs (Intel Xeon).", "Our DFT code, r²SCAN single point with band energies, 3 runs (2 atoms): from 4 s (7×7×7 k-mesh, bands at 4 k-points) to 7 s (6×6×6 k-mesh, bands at 45 k-points) on 4 vCPUs, summing to 17 s.", "Our DFT code, HSE06 single point with band energies (2 atoms, 7×7×7 k-mesh, bands at 2 k-points): 11 s on 16 vCPUs (AMD EPYC).", "Our DFT code, r²SCAN DFPT Γ-point phonons, permittivity and Born charges with their ground state (2 atoms, 432 k-points, 2,000-point k-mesh for the density and further k-points of its own for the field's response): 14 s on 4 vCPUs (AMD EPYC).", "pydefect, finite-size charge corrections, 37 runs: 2 to 3 s each on 4 vCPUs, summing to 82 s.", "Its runs, timed or not, include those on the perfect crystal, and the semilocal search for the defect's structures."]}}